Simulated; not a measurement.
{"formula": "Rb2Ca2NpO6", "space_group": "C2/m", "property": "effective masses", "method": {"name": "r²SCAN without spin–orbit coupling or phonons, as the bare bands' conductivity masses, averaged over each edge's carriers at 300 K", "program": "The DFT code and BoltzTraP2 26.3.1"}, "notes": ["A carrier's mass is the harmonic mean over directions.", "The distance to the next band is the least at one k-point, among the states within 0.1 eV of the edge.", "A density-of-states mass is that of one band with both spins which would hold as many carriers.", "The moments are held in their order, which a real crystal may have lost at 300 K. Another order, even of nearly the same energy, can halve or double a heavy mass.", "Values are capped at 50 mₑ. A heavier mass is only rough, and the interpolation's noise can make it far too light.", "In reality an actinide's 5f bands are much changed by spin–orbit coupling and by correlation, which are left out, so the figures for any edge that is made of them are only a rough guide.", "Coordinates of k are in the reciprocal axes of the conventional cell.", "The remaining notes are on the crystal's structure and ground state.", "A partly filled 5f shell has several states in r²SCAN, and a calculation can end in one that is up to 0.1 eV per atom above the lowest, with another gap and another ranking of the magnetic orders.", "The ground state's moments on neptunium are the spins alone, without the orbital moments that spin–orbit coupling brings. The real moments on neptunium, and their order, may be quite different, or they may vanish.", "r²SCAN puts the filled 5f levels of neptunium too high and the empty ones too low, so the real gap may be much wider than r²SCAN's, as it was by 1.5 to 2 eV in our tests of three dioxides.", "With spin–orbit coupling a gap in r²SCAN is usually too narrow, so it needn't be nearer the real one than the gap without.", "r²SCAN can choose the wrong magnetic order, or give one to a crystal that really has none."], "caution": "Some of these results are doubtful; see the notes after them.", "values": {"electron_mass_mₑ": 20, "electron_masses_by_direction_mₑ": {"at 2° from a": 14, "along b": 18, "at 2° from the normal to the ab plane": 48}, "electron_density_of_states_mass_mₑ": 8.0, "effective_density_of_conduction_states_at_300_K_per_cm3": 5.7e+20, "conduction_bottom_at": "Γ", "distance_to_the_next_conduction_band_of_its_spin_eV": 0.0, "distance_to_the_conduction_bottom_of_the_other_spin_eV": 0.11, "hole_mass_mₑ": "over 50", "hole_masses_by_direction_mₑ": {"along b": "over 50", "along a": "over 50", "normal to the ab plane": "over 50"}, "hole_density_of_states_mass_mₑ": 30, "effective_density_of_valence_states_at_300_K_per_cm3": 4.2e+21, "valence_top_at": "zone-boundary point k = (0, 1, 0.5)", "distance_to_the_next_valence_band_of_its_spin_eV": 0.96, "distance_to_the_valence_top_of_the_other_spin_eV": 0.82}, "structure": {"cell": {"a": 6.01, "b": 10.209, "c": 6.88, "beta": 107.97}, "sites": [["Rb", "4g", 0, 0.1741, 0], ["Ca", "4h", 0, 0.3358, 0.5], ["Np", "2c", 0, 0, 0.5], ["O", "4i", 0.2319, 0, 0.3309], ["O", "8j", 0.2042, 0.1513, 0.6679]], "relaxed_in": "r²SCAN", "starting_structure": "a calculated one from the Alexandria database"}, "ground_state": {"method": "r²SCAN", "program": "dft", "energy_above_hull_meV_per_atom": 32, "magnetic_order": "ferromagnetic", "kind_of_order_is_decided_in_this_method": false}, "notes_on_the_results": {"notes": ["The valence band comes within 0.02 eV of its top at Γ too.", "Holes, whose edge lies at the zone-boundary point k = (0, 1, 0.5): 1400 mₑ along b, 2400 along a and 67000 normal to the ab plane, with a harmonic mean of 2600. Their band comes within 0.02 eV of that edge at Γ, where the gap counts as direct. Their density-of-states mass, that of one band with both spins which would hold as many carriers as all their valleys do, is 30.3 mₑ. At the edge's own wavevector, the next band of its spin lies 1.04 eV lower. Among the states within 0.1 eV of the edge, that vertical distance falls to about 0.96 eV. The other spin's edge lies about 0.82 eV lower.", "HSE06 puts the valence top in the other spin, so the holes' masses may differ from these.", "The gap of these bands, 2.23 eV, is well under HSE06's, 4.30, so their edges may be other states than the real ones, or have other shapes.", "A check of the slopes at some points suggests that the interpolation makes the electrons about 9% too heavy.", "The remaining notes are on the crystal's structure and ground state.", "The magnetic order is undecided, since the lowest states are too close to rank with confidence."], "on_the_method": {"known_error": "We have no test on magnets or on bands as narrow as its electrons' and holes', whose masses depend strongly on the functional, and whose real carriers often hop as small polarons."}}, "run_times": {"this_property": ["r²SCAN single point with band energies, 5 runs (11 atoms, 192 k-points, spin-polarised): from 23 s (bands at 1 k-point) to 63 s (bands at 320 k-points) on 16 vCPUs (Intel Xeon), summing to 3.8 min.", "BoltzTraP2, band interpolation and Boltzmann transport (11 atoms, 9 bands, 188 irreducible k-points): 6 s on 4 vCPUs (Intel Xeon).", "Together these used 61 vCPU-minutes."]}}